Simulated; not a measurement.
{"formula": "C3H8NaO6P", "space_group": "P2_1/c", "property": "band gap", "method": {"name": "HSE06, without phonons or spin–orbit coupling, but for the values that name the coupling", "program": "dft", "known_error": "In our tests on crystals other than halides to which it gave 4 to 6 eV, HSE06 missed 14 measured band gaps by 0.4 eV on average, nearly always too narrow, and 28 edges of absorption by as much, either way."}, "notes": ["Coordinates of k are in the reciprocal axes of the conventional cell."], "structure": {"cell": {"a": 5.876, "b": 9.464, "c": 13.569, "beta": 113.46}, "sites": [["Na", "4e", 0.167, 0.0128, 0.141], ["H", "4e", 0.051, 0.0053, 0.5973], ["H", "4e", 0.0413, 0.0131, 0.2953], ["H", "4e", 0.1131, 0.2084, 0.7638], ["H", "4e", 0.264, 0.0315, 0.428], ["H", "4e", 0.2832, 0.1227, 0.952], ["H", "4e", 0.3305, 0.0187, 0.8752], ["H", "4e", 0.3736, 0.7256, 0.1402], ["H", "4e", 0.3891, 0.1274, 0.5814], ["C", "4e", 0.0994, 0.5268, 0.8769], ["C", "4e", 0.1508, 0.685, 0.8806], ["C", "4e", 0.1981, 0.7467, 0.9899], ["P", "4e", 0.432, 0.7238, 0.8521], ["O", "4e", 0.0498, 0.2383, 0.1956], ["O", "4e", 0.1022, 0.6432, 0.5004], ["O", "4e", 0.2213, 0.0969, 0.8764], ["O", "4e", 0.3551, 0.674, 0.0713], ["O", "4e", 0.3677, 0.6853, 0.7364], ["O", "4e", 0.4813, 0.1278, 0.111]], "relaxed_in": "r²SCAN+rVV10", "starting_structure": "a measured one from the Crystallography Open Database"}, "values": {"band_gap_eV": 5.99, "gap_type": "direct", "valence_top_at": "zone-boundary point k = (0.5, 0, 0)", "conduction_bottom_at": "zone-boundary point k = (0.5, 0, 0)", "least_direct_gap_eV": 5.99, "band_gap_with_spin_orbit_eV": 5.99}, "ground_state": {"method": "r²SCAN+rVV10", "program": "dft", "energy_above_hull_meV_per_atom": 176, "band_gap_eV": 4.81, "magnetic_order": "none"}, "notes_on_the_results": {"notes": ["Spin–orbit coupling doesn't change the gap in r²SCAN on this structure, and so is taken not to change HSE06's."]}, "run_times": {"this_property": ["HSE06 single point with band energies (76 atoms, 8 k-points, bands at 5 k-points): 34 s on 32 vCPUs (AMD EPYC).", "r²SCAN single point, 2 runs (76 atoms): 10 s (16 k-points) and 20 s (60 k-points) on 16 vCPUs (AMD EPYC).", "r²SCAN single point with band energies, 3 runs (76 atoms, 16 k-points): from 19 s (bands at 26 k-points) to 33 s (bands at 69 k-points) on 16 vCPUs (AMD EPYC), summing to 73 s.", "r²SCAN+SOC single point with band energies (76 atoms, 16 k-points, with a search for the band edges over many further k-points): 45 s on 16 vCPUs (AMD EPYC).", "Together these used 58 vCPU-minutes.", "Of these, the runs added for a study of the band edges with spin–orbit coupling (methods run: r²SCAN, r²SCAN+SOC) used 39 vCPU-minutes.", "A calculation may also rest on runs that weren't added for it."]}}